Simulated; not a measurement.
{"formula": "C16H11NOS", "space_group": "Cc", "property": "electric field gradients and quadrupole couplings", "method": {"name": "r²SCAN+rVV10", "program": "dft", "known_error": "In our tests on 74 crystals, 83 quadrupole couplings of various elements lay typically 10% from the measured ones, and within 25% four times in five, though small ones can be far off."}, "notes": ["The gradients are for atoms at rest. Vzz is the tensor's principal value of largest size. A coupling is the size of eQVzz/h, for the isotope's tabulated quadrupole moment Q (Stone, IAEA, INDC(NDS)-0833, 2021). A site's number counts its element's sites in the structure's order.", "Our tests had no ²H, and no ¹⁴N in a molecule. Where water or a CH₃, NH₃ or NH₄ group turns, a measured coupling is an average, and can be far smaller.", "The remaining notes are on the crystal's structure and ground state.", "In a crystal of molecules, the gap in r²SCAN+rVV10 was typically 35 to 45% narrower than by G₀W₀ in our tests."], "caution": "Some of these results are doubtful; see the notes after them.", "structure": {"cell": {"a": 12.74, "b": 11.252, "c": 9.339, "beta": 116.03}, "sites": [["C", "4a", 0, 0.0313, 0], ["C", "4a", 0.0285, 0.3543, 0.8936], ["C", "4a", 0.0591, 0.4392, 0.0137], ["C", "4a", 0.0835, 0.0365, 0.1674], ["C", "4a", 0.1146, 0.298, 0.864], ["C", "4a", 0.1237, 0.0645, 0.7714], ["C", "4a", 0.1273, 0.1467, 0.2295], ["C", "4a", 0.1762, 0.4655, 0.1071], ["C", "4a", 0.2089, 0.1591, 0.3892], ["C", "4a", 0.2322, 0.3246, 0.9575], ["C", "4a", 0.2432, 0.053, 0.4822], ["C", "4a", 0.2621, 0.4072, 0.0797], ["C", "4a", 0.2559, 0.2696, 0.46], ["C", "4a", 0.3242, 0.0617, 0.6436], ["C", "4a", 0.3353, 0.275, 0.6175], ["C", "4a", 0.37, 0.1703, 0.7092], ["H", "4a", -0.0084, 0.4831, 0.0354], ["H", "4a", 0.0979, 0.2245, 0.1532], ["H", "4a", 0.201, 0.4687, 0.7012], ["H", "4a", 0.2275, 0.3496, 0.3882], ["H", "4a", 0.2994, 0.2821, 0.9345], ["H", "4a", 0.3535, 0.4273, 0.153], ["H", "4a", 0.3485, 0.0189, 0.2135], ["H", "4a", 0.3707, 0.3591, 0.6742], ["H", "4a", 0.433, 0.1762, 0.8335], ["H", "4a", 0.4377, 0.1699, 0.3226], ["H", "4a", 0.4765, 0.3805, 0.4417], ["O", "4a", 0.4574, 0.4407, 0.9254], ["N", "4a", 0.1998, 0.0558, 0.9212], ["S", "4a", 0.0646, 0.2055, 0.6929]], "relaxed_in": "r²SCAN+rVV10", "starting_structure": "a measured one from the Crystallography Open Database"}, "values": {"sites": {"C1": {"Vzz_1e21_V_per_m2": 4.83, "asymmetry": 0.16}, "C2": {"Vzz_1e21_V_per_m2": 2.77, "asymmetry": 0.18}, "C3": {"Vzz_1e21_V_per_m2": 2.89, "asymmetry": 0.13}, "C4": {"Vzz_1e21_V_per_m2": 1.8, "asymmetry": 0.62}, "C5": {"Vzz_1e21_V_per_m2": -2.53, "asymmetry": 0.25}, "C6": {"Vzz_1e21_V_per_m2": 2.13, "asymmetry": 0.83}, "C7": {"Vzz_1e21_V_per_m2": 4.37, "asymmetry": 0.06}, "C8": {"Vzz_1e21_V_per_m2": 3.23, "asymmetry": 0.05}, "C9": {"Vzz_1e21_V_per_m2": 2.63, "asymmetry": 0.08}, "C10": {"Vzz_1e21_V_per_m2": 3.23, "asymmetry": 0.17}, "C11": {"Vzz_1e21_V_per_m2": 2.68, "asymmetry": 0.9}, "C12": {"Vzz_1e21_V_per_m2": 3.06, "asymmetry": 0.07}, "C13": {"Vzz_1e21_V_per_m2": 3.1, "asymmetry": 0.3}, "C14": {"Vzz_1e21_V_per_m2": 2.73, "asymmetry": 0.28}, "C15": {"Vzz_1e21_V_per_m2": 3.2, "asymmetry": 0.16}, "C16": {"Vzz_1e21_V_per_m2": 3.48, "asymmetry": 0.1}, "H1": {"Vzz_1e21_V_per_m2": 2.87, "asymmetry": 0.06, "isotope": "2H", "quadrupole_coupling_size_MHz": 0.198, "highest_NQR_line_MHz": 0.152}, "H2": {"Vzz_1e21_V_per_m2": 2.75, "asymmetry": 0.05, "isotope": "2H", "quadrupole_coupling_size_MHz": 0.19, "highest_NQR_line_MHz": 0.145}, "H3": {"Vzz_1e21_V_per_m2": 2.84, "asymmetry": 0.05, "isotope": "2H", "quadrupole_coupling_size_MHz": 0.196, "highest_NQR_line_MHz": 0.15}, "H4": {"Vzz_1e21_V_per_m2": 2.84, "asymmetry": 0.06, "isotope": "2H", "quadrupole_coupling_size_MHz": 0.196, "highest_NQR_line_MHz": 0.15}, "H5": {"Vzz_1e21_V_per_m2": 2.89, "asymmetry": 0.06, "isotope": "2H", "quadrupole_coupling_size_MHz": 0.2, "highest_NQR_line_MHz": 0.153}, "H6": {"Vzz_1e21_V_per_m2": 2.87, "asymmetry": 0.04, "isotope": "2H", "quadrupole_coupling_size_MHz": 0.198, "highest_NQR_line_MHz": 0.15}, "H7": {"Vzz_1e21_V_per_m2": 2.96, "asymmetry": 0.05, "isotope": "2H", "quadrupole_coupling_size_MHz": 0.204, "highest_NQR_line_MHz": 0.156}, "H8": {"Vzz_1e21_V_per_m2": 2.83, "asymmetry": 0.05, "isotope": "2H", "quadrupole_coupling_size_MHz": 0.196, "highest_NQR_line_MHz": 0.149}, "H9": {"Vzz_1e21_V_per_m2": 2.84, "asymmetry": 0.04, "isotope": "2H", "quadrupole_coupling_size_MHz": 0.196, "highest_NQR_line_MHz": 0.149}, "H10": {"Vzz_1e21_V_per_m2": 2.84, "asymmetry": 0.06, "isotope": "2H", "quadrupole_coupling_size_MHz": 0.197, "highest_NQR_line_MHz": 0.15}, "H11": {"Vzz_1e21_V_per_m2": 2.44, "asymmetry": 0.06, "isotope": "2H", "quadrupole_coupling_size_MHz": 0.168, "highest_NQR_line_MHz": 0.129}, "O": {"Vzz_1e21_V_per_m2": -17.5, "asymmetry": 0.33, "isotope": "17O", "quadrupole_coupling_size_MHz": 10.8, "highest_NQR_line_MHz": 3.18}, "N": {"Vzz_1e21_V_per_m2": -9.16, "asymmetry": 0.03, "Vzz_axis": "at 57° to its shortest bond (to C)", "isotope": "14N", "quadrupole_coupling_size_MHz": 4.53, "highest_NQR_line_MHz": 3.43}, "S": {"Vzz_1e21_V_per_m2": -21.2, "asymmetry": 0.92, "isotope": "33S", "quadrupole_coupling_size_MHz": 35.5, "highest_NQR_line_MHz": 20.1}}}, "ground_state": {"method": "r²SCAN+rVV10", "program": "dft", "energy_above_hull_meV_per_atom": 219, "magnetic_order": "none"}, "notes_on_the_results": {"notes": ["Among the atoms of N, Vzz lies along 2 different directions.", "By Löwdin's projections, N's p orbital along the axis of Vzz holds 1.61 electrons, and the two across it 1.16 each on average. These counts move charge from anions to cations, so they compare only between sites with like neighbours, and to about 0.03 electron. In our tests such counts followed large changes of a gradient, but not always those of about 10%.", "Where the asymmetry is near 1, Vzz's sign and axis say little.", "The remaining notes are on the crystal's structure and ground state.", "Its volume ends 7% smaller than in the measured structure from which it began. The calculation leaves out thermal and zero-point expansion."]}, "run_times": {"this_property": ["r²SCAN+rVV10 single point with electric field gradients (60 atoms, 72 k-points): 26 s on 16 vCPUs (AMD EPYC).", "r²SCAN+rVV10 single point (60 atoms, 72 k-points): 39 s on 16 vCPUs (AMD EPYC).", "Together these used 17 vCPU-minutes."]}}